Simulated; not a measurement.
{"material": "amorphous Ge₃₄Sb₃₄Se₃₂", "nominal_atomic_percent": {"Ge": 34.0, "Sb": 34.0, "Se": 32.0}, "how_its_cells_were_made": "A learned potential (a NEP) cooled 6 melts of about 100 atoms (starting temperature 1200 K) at 0.7 K/ps, under 0.3 GPa, and another, PET-MAD, annealed them. VASP, in r²SCAN+rVV10 without spin, then relaxed each glass's atoms and volume at 0 K. The melts were cooled under a load, which was chosen to bring six trial glasses near their measured densities. So fast a quench leaves more disorder than a real glass has, and the composition may really crystallise or unmix.", "cell": "Number 2 of 6. One cell's values scatter about the glass's.", "atoms_in_the_cell": {"Ge": 34, "Sb": 34, "Se": 32}, "structure": {"method": "A learned potential's quench, last relaxed in r²SCAN+rVV10 by our DFT code.", "cubic_cell_side_angstrom": 14.095, "positions_angstrom": {"Ge": [[2.94, 8.46, 13.65], [6.68, 5.42, 1.63], [5.81, 1.6, 0.92], [6.58, 1.44, 9.66], [9.78, 12.84, 9.35], [8.67, 2.42, 10.46], [8.48, 3.13, 12.81], [12.31, 5.01, 1.4], [0.47, 10.17, 11.95], [8.34, 12.84, 7.38], [12.44, 11.91, 13.15], [5.57, 11.16, 5.65], [10.81, 5.73, 9.76], [9.02, 5.8, 1.27], [9.89, 11.69, 1.82], [14.08, 13.6, 10.35], [12.98, 0.66, 1.5], [9.35, 2.25, 5.99], [9.99, 12.71, 5.62], [6.65, 5.89, 9.37], [13.26, 1.21, 7.21], [1.04, 1.39, 8.98], [9.45, 10.76, 4.25], [5.11, 3.29, 5.62], [0.87, 2.95, 12.08], [6.72, 7.94, 13.1], [6.1, 11.68, 0.16], [4.43, 2.79, 9.63], [5.37, 5.5, 13.68], [9.59, 7.93, 9.95], [12.87, 3.33, 4.26], [3.65, 6.04, 2.93], [6.31, 13.31, 10.71], [9.75, 0.58, 4.2]], "Sb": [[6.87, 10.68, 7.99], [14.06, 6.82, 4.48], [4.4, 8.29, 7.94], [10.14, 3.85, 2.56], [12.88, 7.62, 1.94], [1.68, 12.75, 6.53], [4.0, 9.03, 5.17], [13.37, 9.47, 5.53], [0.54, 6.68, 10.42], [8.72, 4.68, 5.02], [9.05, 9.61, 0.07], [10.2, 13.49, 12.58], [13.51, 9.29, 8.46], [1.98, 10.62, 8.41], [10.91, 1.0, 10.27], [7.11, 1.1, 7.05], [12.94, 7.58, 12.62], [10.83, 9.4, 11.85], [12.56, 12.8, 6.36], [1.72, 10.67, 4.56], [9.97, 8.02, 2.29], [8.3, 13.98, 2.02], [9.97, 1.59, 0.42], [2.39, 1.94, 3.2], [8.36, 11.68, 11.3], [4.18, 5.38, 10.38], [12.04, 4.84, 12.81], [8.92, 8.5, 5.74], [4.49, 13.51, 6.58], [2.58, 13.16, 0.37], [10.95, 6.45, 5.48], [12.28, 11.86, 9.04], [9.28, 5.64, 12.77], [8.76, 4.4, 8.71]], "Se": [[3.12, 4.7, 4.8], [13.73, 14.0, 12.72], [6.04, 3.13, 12.96], [12.13, 0.86, 3.86], [6.46, 3.31, 2.71], [3.5, 2.48, 7.47], [5.18, 13.52, 12.79], [12.12, 6.24, 7.76], [2.96, 1.7, 11.17], [13.95, 3.3, 9.86], [3.36, 4.93, 0.85], [0.6, 2.36, 5.6], [9.9, 9.44, 8.05], [4.9, 11.96, 9.29], [2.33, 8.51, 11.11], [3.28, 1.7, 0.63], [12.28, 12.08, 1.61], [5.77, 7.17, 2.98], [1.35, 10.33, 0.13], [6.39, 6.68, 7.14], [1.88, 7.64, 2.77], [11.34, 2.74, 7.24], [14.04, 3.44, 1.99], [4.63, 0.97, 4.33], [2.92, 6.15, 8.2], [1.83, 12.01, 10.68], [4.41, 12.16, 1.89], [5.04, 9.76, 12.83], [7.1, 11.28, 3.76], [7.17, 8.04, 10.52], [1.42, 5.36, 12.49], [1.09, 13.73, 2.6]]}}, "density": {"method": "The volume that VASP's r²SCAN+rVV10 gave after the learned potential's quench.", "known_error": "It was about 4% under the measured density in 32 chalcogenide glasses and films.", "g_per_cm3": 5.42}, "thermal_conductivity": {"method": "Calculated by the harmonic theory of Allen and Feldman, in r²SCAN+rVV10 without spin, by our plane-wave PAW DFT code. That relaxed the cell's atoms again at its volume, to 0.003 eV/Å, and found its force constants by perturbation theory, at 300 eV and Γ. They were interpolated to 4×4×4 wavevectors, with the long-ranged forces of the Born charges. A mode's diffusivity sums its couplings to the others by the heat flux, and we gave that sum's delta function a Gaussian's standard deviation of 0.38 meV, which is four spacings of the lower half of the modes. The modes have Bose–Einstein statistics, and the structure is frozen at every temperature. Anharmonicity, the long free paths of sound waves, any electrons' heat and a film's interfaces are left out.", "known_error": "It usually reads low, and it failed its check on changes. For about 35 chalcogenide glasses and films at room temperature, it gave a median of about 0.75 of the measured value, and 0.6 to 1.15 for eight in ten. Most bulk selenides read about 0.7, as did Ge₂Sb₂Te₅, the best-measured film, while one laboratory's films and two Te-rich glasses mostly read high. It followed the changes among bulk Ge–Ga–Se glasses, but among like tellurides it did worse than assuming none. Other temperatures are unchecked, and many such glasses soften or crystallise below 600 K.", "at_300_k_w_per_m_k": 0.182, "along_x_y_and_z_at_300_k_w_per_m_k": [0.184, 0.187, 0.174], "by_temperature_w_per_m_k": {"100 K": 0.166, "150 K": 0.175, "200 K": 0.179, "250 K": 0.181, "300 K": 0.182, "400 K": 0.183, "500 K": 0.183, "600 K": 0.183}}, "dielectric_response": {"method": "Perturbation theory in r²SCAN+rVV10 by our DFT code, on one shifted k-point, with the ions' part from the harmonic modes at Γ. One soft mode can dominate that part in a cell.", "known_error": "These weren't checked against measurements, and defect levels in a quenched cell's gap can inflate them. In 99 chalcogenide cells the electronic constant was a median 6% above that of a method in VASP, and the static one 9%. In this cell, the program warned that the k-points may be too few for this response.", "electronic_dielectric_constant": 24.6, "static_dielectric_constant": 40.0, "mean_born_charges_e": {"Ge": 1.59, "Sb": 0.73, "Se": -2.47}}, "run_times": ["r²SCAN+rVV10 relaxation, perturbation theory with a field and Allen–Feldman sums in our DFT code (100 atoms): 1,220 s on 16 vCPUs (AMD EPYC)."]}